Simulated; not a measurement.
{"formula": "Zr3Ru4Sb", "space_group": "R-3m", "property": "Mössbauer parameters", "of": {"nucleus": "121Sb"}, "method": {"name": "r²SCAN", "program": "dft", "known_error": "In our tests its isomer shifts missed 16 measured ones by 0.5 mm/s on average, and its quadrupole couplings missed 83 measured ones of various elements, three of them Sb's, by 10% in the median."}, "notes": ["The parameters are for atoms at rest. Velocities are for the γ ray of 37.13 keV. The coupling is eQVzz, for the ground level's tabulated quadrupole moment Q of −543 mb (Stone, IAEA, INDC(NDS)-0833, 2021).", "The hyperfine field rests on the calculated magnetic order, leaves out its orbital and dipolar parts, and isn't given as a value. At Sb in Pd₂MnSb it was 15% too large (Phys. Rev. C 13, OSTI 7362589).", "The isomer shift is against InSb, from the density at the nucleus by a straight line that is fitted to the measured shifts of 16 sites. In our tests that line put InSb itself at +0.47 mm/s, and not at zero. How well it ranks similar crystals hasn't been tested.", "Spin–orbit coupling is left out, which can move the gradients at and beside Sb. In our tests it moved some heavy elements' by next to nothing, and Bi's in Bi₂Se₃ by over half.", "The gradients are those of the magnetic state, whose order, uneven filling of the orbitals or slight distortion can give a site a gradient or an asymmetry that the structure's symmetry forbids.", "The remaining notes are on the crystal's structure and ground state.", "The magnetic orders were compared without spin–orbit coupling, which is strong on Ru, and can change which is lowest."], "caution": "The crystal's structure or ground state is in some doubt; see the notes after the results.", "structure": {"cell": {"a": 4.574, "c": 22.631}, "sites": [["Zr", "3a", 0, 0, 0], ["Zr", "6c", 0, 0, 0.2479], ["Ru", "6c", 0, 0, 0.123], ["Ru", "6c", 0, 0, 0.3744], ["Sb", "3b", 0, 0, 0.5]], "relaxed_in": "r²SCAN", "starting_structure": "a guess, made by putting other elements into another crystal's structure, and relaxing or resizing it with learned potentials"}, "values": {"sites": {"Sb": {"isomer_shift_mm_per_s": 2.99, "quadrupole_coupling_mm_per_s": 0.18, "Vzz_1e21_V_per_m2": -0.41, "asymmetry": 0, "Vzz_axis": "along c (towards a neighbouring Ru)", "contact_hyperfine_field_T": null}}}, "ground_state": {"method": "r²SCAN", "program": "dft", "energy_above_hull_meV_per_atom": 57, "magnetic_order": "ferromagnetic"}, "notes_on_the_results": {"notes": ["At Sb the calculation gives a contact hyperfine field of +10.7 T, counted as positive along the crystal's net spin moment.", "By Löwdin's projections, Sb's valence shell holds 1.46 s and 3.43 p electrons, of which the p orbital along the axis of Vzz holds 1.14 electrons, and the two across it 1.14 each on average. These counts move charge from anions to cations, so they compare only between sites with like neighbours, and to about 0.03 electron. In our tests an imbalance of under 0.2 electron followed the gradient poorly. In a few test crystals an s electron was worth about −19 mm/s of shift, and a p electron +1.", "The remaining notes are on the crystal's structure and ground state.", "DFT often gives a metal weak moments that the real one lacks, so this one's may not be real."]}, "run_times": {"this_property": ["r²SCAN single point with electric field gradients, 2 runs (8 atoms, spin-polarised): 25 s (1,372 k-points) and 47 s (2,916 k-points) on 16 vCPUs (AMD EPYC).", "r²SCAN single point (8 atoms, 864 k-points, spin-polarised): 23 s on 16 vCPUs (AMD EPYC).", "Together these used 25 vCPU-minutes."]}}